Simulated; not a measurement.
{"formula": "Ra3Fe2CmO9", "space_group": "P-3m1", "property": "effective masses", "method": {"name": "r²SCAN+U without spin–orbit coupling or phonons, as the bare bands' conductivity masses, averaged over each edge's carriers at 300 K", "program": "The DFT code and BoltzTraP2 26.3.1", "known_error": "We have no test on magnets or on f bands, whose masses depend strongly on the functional and the U."}, "notes": ["A carrier's mass is the harmonic mean over directions.", "The distance to the next band is the least at one k-point, among the states within 0.1 eV of the edge.", "The moments are held in their order, which a real crystal may have lost at 300 K. Another order, even of nearly the same energy, can halve or double a heavy mass.", "Values are capped at 50 mₑ. A heavier mass is only rough, and the interpolation's noise can make it far too light.", "These masses can depend strongly on the U, and with the same U two codes differed by a quarter in one of our tests. Real carriers in such a crystal may hop as small polarons, which are left out.", "In reality an actinide's 5f bands are much changed by spin–orbit coupling and by correlation, which are left out, so the figures for any edge that is made of them are only a rough guide.", "The remaining notes are on the crystal's structure and ground state.", "Nearly all the compounds of Cm and Ra from which the hull is built are copies of like elements' compounds, so a missing competing phase is likelier than usual.", "In our tests on oxides, the gap in r²SCAN with a U missed measured ones by 0.5 eV on average, and was about as often too wide as too narrow.", "r²SCAN+U can choose the wrong magnetic order, or give one to a crystal that really has none."], "caution": "Some of these results are doubtful; see the notes after them.", "structure": {"cell": {"a": 5.864, "c": 7.217}, "sites": [["Ra", "1a", 0, 0, 0], ["Ra", "2d", "1/3", "2/3", 0.3242], ["Fe", "2d", "1/3", "2/3", 0.8532], ["Cm", "1b", 0, 0, 0.5], ["O", "3e", 0.5, 0, 0], ["O", "6i", 0.1697, 0.8303, 0.6712]], "relaxed_in": "r²SCAN+U (U = 2.5 eV on Fe)", "starting_structure": "a guess, made by putting other elements into another crystal's structure, with its cell estimated from like compounds, by learned potentials and a fit to DFT's volumes"}, "values": {"electron_mass_mₑ": 0.76, "electron_masses_by_direction_mₑ": {"in the ab plane": 0.51, "along c": "over 50"}, "electron_density_of_states_mass_mₑ": 2.6, "effective_density_of_conduction_states_at_300_K_per_cm3": 1e+20, "distance_to_the_next_conduction_band_of_its_spin_eV": 0.87, "hole_mass_mₑ": 3.0, "hole_masses_by_direction_mₑ": {"in the ab plane": 2.2, "along c": 11}, "hole_density_of_states_mass_mₑ": 11, "effective_density_of_valence_states_at_300_K_per_cm3": 9e+20, "distance_to_the_next_valence_band_of_its_spin_eV": 0.0}, "ground_state": {"method": "r²SCAN+U", "program": "dft", "energy_above_hull_meV_per_atom": 35, "magnetic_order": "antiferromagnetic", "kind_of_order_is_decided_in_this_method": false}, "notes_on_the_results": {"notes": ["Electrons: 0.51 mₑ in the ab plane and 600 along c, with a harmonic mean of 0.76. Their density-of-states mass, with all bands and valleys, is 2.57 mₑ. At the edge's own wavevector, the next band of its spin lies 1.02 eV higher. Among the states within 0.1 eV of the edge, that vertical distance falls to about 0.87 eV.", "The gap of these bands, 0.46 eV, is well under HSE06's, 1.01, so their edges may be other states than the real ones, or have other shapes.", "The real crystal may be a metal, without these band edges.", "The magnetic cell is twice as large as the crystal's primitive cell. That folds the bands, so the next band can be the same one, brought from another wavevector.", "The remaining notes are on the crystal's structure and ground state.", "The magnetic order is undecided, since a last start reached a state below the one that is given, and no other orders were tried there.", "Relaxed from bonds that are long and short in turn from ion to ion, which the starting structure's symmetry forbids, the crystal reaches a state with parallel spins that lies 14.5 meV per Fe or Cm atom below the state that is given. That shifts atoms by up to 0.38 Å, and the gain includes any tilts or other moves that come with it. So it would distort, and the values are the undistorted crystal's.", "The ground state's band edges weren't searched for again with spin–orbit coupling, so its gap with that may be too wide."]}, "run_times": {"this_property": ["r²SCAN+U single point with band energies, 7 runs (30 atoms, 144 k-points, spin-polarised): from 50 s (bands at 1 k-point) to 5.8 min (bands at 320 k-points) on 16 vCPUs (Intel Xeon), summing to 23 min.", "BoltzTraP2, band interpolation and Boltzmann transport (30 atoms, 28 bands, 391 irreducible k-points): 14 s on 4 vCPUs (AMD EPYC).", "Together these used 6.1 vCPU-hours."]}}